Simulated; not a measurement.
{"formula": "C8H22I6N2", "space_group": "P-1", "property": "electric field gradients and quadrupole couplings", "method": {"name": "r²SCAN+rVV10", "program": "dft", "known_error": "In our tests on 74 crystals, 83 quadrupole couplings of various elements lay typically 10% from the measured ones, and within 25% four times in five, though small ones can be far off."}, "notes": ["The gradients are for atoms at rest. Vzz is the tensor's principal value of largest size. A coupling is the size of eQVzz/h, for the isotope's tabulated quadrupole moment Q (Stone, IAEA, INDC(NDS)-0833, 2021). A site's number counts its element's sites in the structure's order.", "Spin–orbit coupling is left out, which can move the gradients at and beside I. In our tests it moved some heavy elements' by next to nothing, and Bi's in Bi₂Se₃ by over half.", "Our tests had no ²H, and no ¹⁴N in a molecule. Where water or a CH₃, NH₃ or NH₄ group turns, a measured coupling is an average, and can be far smaller.", "The remaining notes are on the crystal's structure and ground state.", "With spin–orbit coupling a gap in r²SCAN+rVV10 is usually too narrow, so it needn't be nearer the real one than the gap without."], "caution": "Some of these results are doubtful; see the notes after them.", "structure": {"cell": {"a": 6.18, "b": 7.014, "c": 12.406, "alpha": 76.51, "beta": 77.55, "gamma": 83.29}, "sites": [["C", "2i", 0.0006, 0.0571, 0.4398], ["C", "2i", 0.1993, 0.8483, 0.7231], ["C", "2i", 0.2106, 0.9581, 0.6011], ["C", "2i", 0.4063, 0.8606, 0.7668], ["H", "2i", 0.0234, 0.2123, 0.434], ["H", "2i", 0.0552, 0.9079, 0.777], ["H", "2i", 0.1437, 0.0017, 0.3833], ["H", "2i", 0.174, 0.6935, 0.7302], ["H", "2i", 0.2369, 0.1132, 0.5932], ["H", "2i", 0.2443, 0.8088, 0.9362], ["H", "2i", 0.3496, 0.6046, 0.894], ["H", "2i", 0.3538, 0.8976, 0.5471], ["H", "2i", 0.4349, 1.0115, 0.7662], ["H", "2i", 0.4465, 0.2061, 0.2806], ["H", "2i", 0.5162, 0.7516, 0.9215], ["N", "2i", 0.3794, 0.7493, 0.8871], ["I", "2i", 0.121, 0.6512, 0.2194], ["I", "2i", 0.198, 0.2434, 0.9536], ["I", "2i", 0.4018, 0.5751, 0.379]], "relaxed_in": "r²SCAN+rVV10", "starting_structure": "a measured one from the Crystallography Open Database"}, "values": {"sites": {"C1": {"Vzz_1e21_V_per_m2": -0.44, "asymmetry": 0.49}, "C2": {"Vzz_1e21_V_per_m2": 0.93, "asymmetry": 0.48}, "C3": {"Vzz_1e21_V_per_m2": 0.62, "asymmetry": 0.84}, "C4": {"Vzz_1e21_V_per_m2": 4.54, "asymmetry": 0.09}, "H1": {"Vzz_1e21_V_per_m2": 2.68, "asymmetry": 0.03, "isotope": "2H", "quadrupole_coupling_size_MHz": 0.185, "highest_NQR_line_MHz": 0.14}, "H2": {"Vzz_1e21_V_per_m2": 2.66, "asymmetry": 0.05, "isotope": "2H", "quadrupole_coupling_size_MHz": 0.184, "highest_NQR_line_MHz": 0.14}, "H3": {"Vzz_1e21_V_per_m2": 2.71, "asymmetry": 0.02, "isotope": "2H", "quadrupole_coupling_size_MHz": 0.187, "highest_NQR_line_MHz": 0.141}, "H4": {"Vzz_1e21_V_per_m2": 2.66, "asymmetry": 0.05, "isotope": "2H", "quadrupole_coupling_size_MHz": 0.184, "highest_NQR_line_MHz": 0.14}, "H5": {"Vzz_1e21_V_per_m2": 2.68, "asymmetry": 0.03, "isotope": "2H", "quadrupole_coupling_size_MHz": 0.185, "highest_NQR_line_MHz": 0.14}, "H6": {"Vzz_1e21_V_per_m2": 2.99, "asymmetry": 0.03, "isotope": "2H", "quadrupole_coupling_size_MHz": 0.207, "highest_NQR_line_MHz": 0.157}, "H7": {"Vzz_1e21_V_per_m2": 2.87, "asymmetry": 0.02, "isotope": "2H", "quadrupole_coupling_size_MHz": 0.198, "highest_NQR_line_MHz": 0.15}, "H8": {"Vzz_1e21_V_per_m2": 2.7, "asymmetry": 0.03, "isotope": "2H", "quadrupole_coupling_size_MHz": 0.187, "highest_NQR_line_MHz": 0.141}, "H9": {"Vzz_1e21_V_per_m2": 2.64, "asymmetry": 0.07, "isotope": "2H", "quadrupole_coupling_size_MHz": 0.182, "highest_NQR_line_MHz": 0.14}, "H10": {"Vzz_1e21_V_per_m2": 2.67, "asymmetry": 0.08, "isotope": "2H", "quadrupole_coupling_size_MHz": 0.184, "highest_NQR_line_MHz": 0.142}, "H11": {"Vzz_1e21_V_per_m2": 2.99, "asymmetry": 0.02, "isotope": "2H", "quadrupole_coupling_size_MHz": 0.207, "highest_NQR_line_MHz": 0.156}, "N": {"Vzz_1e21_V_per_m2": 0.85, "asymmetry": 0.16, "isotope": "14N", "quadrupole_coupling_size_MHz": 0.421, "highest_NQR_line_MHz": 0.333}, "I1": {"Vzz_1e21_V_per_m2": 137, "asymmetry": 0.02, "Vzz_axis": "towards a neighbouring I", "isotope": "127I", "quadrupole_coupling_size_MHz": 2273, "highest_NQR_line_MHz": 682}, "I2": {"Vzz_1e21_V_per_m2": 43.1, "asymmetry": 0.26, "Vzz_axis": "at 13° to the line to its nearest atom, an H", "isotope": "127I", "quadrupole_coupling_size_MHz": 717, "highest_NQR_line_MHz": 212}, "I3": {"Vzz_1e21_V_per_m2": 105, "asymmetry": 0.04, "Vzz_axis": "towards a neighbouring I", "isotope": "127I", "quadrupole_coupling_size_MHz": 1749, "highest_NQR_line_MHz": 525}}}, "ground_state": {"method": "r²SCAN+rVV10", "program": "dft", "energy_above_hull_meV_per_atom": 42, "magnetic_order": "none"}, "notes_on_the_results": {"notes": ["By Löwdin's projections, I1's p orbital along the axis of Vzz holds 1.10 electrons, and the two across it 1.97 each on average; I2's p orbital along the axis of Vzz holds 1.63 electrons, and the two across it 1.93 each on average; I3's p orbital along the axis of Vzz holds 1.26 electrons, and the two across it 1.96 each on average. These counts move charge from anions to cations, so they compare only between sites with like neighbours, and to about 0.03 electron. In our tests such counts followed large changes of a gradient, but not always those of about 10%.", "Where the asymmetry is near 1, Vzz's sign and axis say little.", "The remaining notes are on the crystal's structure and ground state.", "In our tests on crystals of molecules, so narrow a gap in r²SCAN+rVV10 was typically 25 to 40% narrower than HSE06's, which may itself be too narrow."]}, "run_times": {"this_property": ["r²SCAN+rVV10 single point with electric field gradients (38 atoms, 90 k-points): 24 s on 16 vCPUs (AMD EPYC).", "r²SCAN+rVV10 single point (38 atoms, 90 k-points): 32 s on 16 vCPUs (AMD EPYC).", "Together these used 15 vCPU-minutes."]}}